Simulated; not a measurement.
{"formula": "Cs2Hf(BO3)2", "space_group": "R-3m", "property": "orbital make-up of the electronic states", "method": {"name": "r²SCAN+rVV10, with Löwdin's projections of the states", "program": "our DFT code", "known_error": "In our tests on 61 crystals, our DFT code and VASP agreed within 0.05 eV on a centre and 1 point on a share nine times in ten, but another choice of orbitals often changes a share by 10 to 60% of itself, and typically moves a centre by 0.1 eV, or by 0.3 for an early metal's d and 0.7 for a metal's p."}, "notes": ["Our DFT code projects the states on free atoms' orbitals, made orthogonal by Löwdin's method, and our own script averages over energy, so counts and shares are approximate.", "A shell's centre is the mean energy of the middle 80% of its filled states, over all its element's atoms, and its marks are the means around their 10% and 90% points. Its count includes its share of the bonds, so a formally empty shell has one too.", "What a shell has below the lowest energy that is counted, as in the 2s bands of N, O and F, is left out, so its count can be short.", "Energies are from the valence-band top, and states are counted down to −12 eV, or −17 for Cs 5p. A shell may have gaps between its marks, so its centre is a mean and needn't be a level. Weight in a distant band can pull a mark far out, and the centre too.", "The shares of the highest filled and the lowest empty state are means over any states that are degenerate with them. Those within 0.3 eV can differ, since a flatter band nearby can outweigh that state.", "The rest of the states lies in shells that aren't named, such as most elements' outer s, or in no orbital, as between the atoms. Most metals' empty p shells aren't projected on, so their neighbours' counts and shares take in part of that weight.", "The empty d shell of Cs isn't projected on, so the other atoms' shares take in part of that weight.", "These states are calculated without spin–orbit coupling, which would split Cs 5p and Hf 5d.", "The remaining notes are on the crystal's structure and ground state.", "The gap in r²SCAN+rVV10 is typically 20 to 30% too narrow, by our tests."], "caution": "The crystal's structure or ground state is in some doubt; see the notes after the results.", "values": {"filled_shells": {"Cs 5p": {"electrons_per_atom": 5.9, "centre_eV": -6.96, "lower_mark_eV": -7.7, "upper_mark_eV": -5.1}, "Hf 5d": {"electrons_per_atom": 1.7, "centre_eV": -3.96, "lower_mark_eV": -6.8, "upper_mark_eV": -1.8}, "B 2p": {"electrons_per_atom": 1.1, "centre_eV": -4.58, "lower_mark_eV": -6.5, "upper_mark_eV": -3.3}, "O 2p": {"electrons_per_atom": 5.0, "centre_eV": -2.88, "lower_mark_eV": -6.2, "upper_mark_eV": -0.8}}, "shares_within_0.3_eV_of_the_valence_band_top_percent": {"O 2p": 98, "the rest": 1}, "shares_within_0.3_eV_of_the_conduction_band_bottom_percent": {"Hf 5d": 57, "B 2p": 23, "O 2p": 3, "the rest": 16}, "shares_of_the_highest_filled_state_percent": {"O 2p": 99, "the rest": 1}, "shares_of_the_lowest_empty_state_percent": {"Hf 5d": 55, "B 2p": 25, "O 2p": 1, "the rest": 19}}, "structure": {"cell": {"a": 5.354, "c": 20.263}, "sites": [["Cs", "6c", 0, 0, 0.2119], ["Hf", "3a", 0, 0, 0], ["B", "6c", 0, 0, 0.3905], ["O", "18h", 0.1489, 0.8511, 0.608]], "relaxed_in": "r²SCAN+rVV10", "starting_structure": "a calculated one, made by putting other elements into a structure from the Materials Project or the Crystallography Open Database and relaxing it with the learned potential PET-OMat"}, "ground_state": {"method": "r²SCAN+rVV10", "program": "our DFT code", "energy_above_hull_meV_per_atom": 0, "magnetic_order": "none"}, "notes_on_the_results": {"notes": ["The highest energy at which Cs 5p holds most of the states is −6.24 eV, with no empty range between that and the next filled states.", "The remaining notes are on the crystal's structure and ground state.", "The crystal's strongest bonds, judged by their lengths, formed layers before its relaxation, and now form a three-dimensional network."]}, "run_times": {"this_property": ["Our DFT code, r²SCAN+rVV10 single point with density of states (11 atoms, 6×6×6 k-mesh, 12×12×12 k-mesh for the density of states): 9 s on 16 vCPUs (AMD EPYC)."]}}